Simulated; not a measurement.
{"formula": "Y2BiO2", "space_group": "I4/mmm", "property": "core-level binding energy in X-ray photoemission", "of": {"line": "Y 3d5/2"}, "method": {"name": "HSE06 without the valence electrons' spin–orbit coupling, with a core electron lifted to the Fermi level on one atom in a supercell of 45 atoms, and the valence electrons relaxed (ΔSCF)", "program": "dft", "known_error": "In our tests without moments, this calculation in HSE06 put 15 measured lines of elements past Ti too low by 0.4 to 2.8 eV, so only differences between one element's crystals should be set against measurements."}, "notes": ["The energies are the calculation's own, with no measured line to set their scale. In the supercell, the DFT code's search for a lower state of the electrons was off. Satellites, vibrations and surfaces are left out."], "values": {"binding_energy_from_the_fermi_level_eV": 156.05, "counted_from": "the Fermi level"}, "structure": {"cell": {"a": 3.869, "c": 13.491}, "sites": [["Y", "4e", 0, 0, 0.3314], ["Bi", "2a", 0, 0, 0], ["O", "4d", 0, 0.5, 0.25]], "relaxed_in": "r²SCAN", "starting_structure": "a calculated one from the Materials Project"}, "ground_state": {"method": "r²SCAN", "program": "dft", "energy_above_hull_meV_per_atom": 0, "magnetic_order": "none"}, "notes_on_the_results": {"notes": ["The same calculation in plain r²SCAN gives 157.38 eV. Part of that difference is the core's own, and alike in all of the element's crystals.", "The energies include −0.12 eV, by which a finer search of the k-points moves their zero in the ground state's own functional."]}, "run_times": {"this_property": ["HSE06 single point (5 atoms, 243 k-points): 30 s on 16 vCPUs (AMD EPYC).", "HSE06 ΔSCF core-level binding energy from a ground state and a spin-polarised core-hole run (45 atoms, 3×3×3 k-mesh): 18 min on 32 vCPUs (AMD EPYC).", "r²SCAN single point (5 atoms, 243 k-points): 5 s on 4 vCPUs (AMD EPYC).", "r²SCAN ΔSCF core-level binding energy from a ground state and a spin-polarised core-hole run (45 atoms, 3×3×3 k-mesh): 83 s on 16 vCPUs (AMD EPYC).", "Together these used 9.9 vCPU-hours."]}}